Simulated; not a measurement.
{"formula": "Sr2RuO4", "space_group": "I4/mmm", "property": "the elastic constants, and the bulk, shear and Young's moduli", "method": {"name": "small strains, starting from the crystal as relaxed in rev-vdW-DF2", "program": "VASP 6.6.1", "run_in": "rev-vdW-DF2", "as_run": ["VASP strained the relaxed crystal, in rev-vdW-DF2."], "in_general": "The cell is strained slightly along each independent direction, its atoms are relaxed, and the elastic constants are read from the stresses, in the ground state's own method and magnetic order. The moduli are Hill's means for a dense polycrystal at 0 K. They say how a perfect crystal gives at first, and nothing of when it yields or breaks. Our DFT code, VASP or ABINIT gives the forces and stresses, and our own scripts fit the constants to them. Outside our DFT code they also relax the atoms, and they correct VASP's stress for its cutoff."}, "notes": ["VASP strained the relaxed crystal, in rev-vdW-DF2."], "values": {"bulk_modulus_in_GPa": 147, "shear_modulus_in_GPa": 66, "Young's_modulus_in_GPa": 173}, "structure": {"cell": {"a": 3.854, "c": 12.781}, "sites": [["Sr", "4e", 0, 0, 0.3527], ["Ru", "2a", 0, 0, 0], ["O", "4c", 0, 0.5, 0], ["O", "4e", 0, 0, 0.1628]], "relaxed_in": "rev-vdW-DF2", "starting_structure": "a measured one from the Crystallography Open Database"}, "notes_on_the_results": {"notes": ["Elastic constants in GPa (atoms relaxed under strains of about 2%, x along a and y in the plane of a and b): C₁₁ = 248, C₁₂ = 143, C₁₃ = 73.6, C₃₃ = 251, C₄₄ = 63.9, C₆₆ = 60.6.", "A polycrystal, by Hill's mean: bulk modulus 147 GPa, shear modulus 66.5 GPa, Young's modulus 173 GPa, Poisson's ratio 0.30."]}, "run_times": {"this_calculation": ["The learned potential PET-OMat, finite-difference Hessian to precondition DFT's relaxation, 4 runs (7 atoms): 8 to 9 s each on 4 vCPUs (AMD EPYC), summing to 35 s.", "VASP, rev-vdW-DF2 relaxation in a fixed cell for the elastic constants, 4 runs (7 atoms, 18×18×18 k-mesh): from 15 min (3 steps) to 47 min (2 steps) on 16 vCPUs, summing to 2.0 h.", "Together these used 33 vCPU-hours."]}}